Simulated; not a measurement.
{"material": "4 layers of MoSe₂, stacked as AbA BcB AbA BcB, with added electrons or holes", "series": ["4 layers of MoSe₂, stacked as AbA BcB AbA BcB: the density of added electrons changes"], "method": "Plane-wave PAW DFT in VASP, for free-standing layers, in r²SCAN+rVV10, rev-vdW-DF2, rev-vdW-DF2 with spin–orbit coupling and LDA at 380 eV and 27×27 k-points. Each method's structures were relaxed with no field or carriers, and their atoms are held, so only the electrons respond. Electrons are added, or for a negative density taken away, with Fermi–Dirac fillings at 300 K and a truncated Coulomb interaction. So their field is the same on both sides, as between two distant, equal gates. A point is null where that field would pull the electrons out into the vacuum. Energies are the electrons' free energies. There is no magnetism, and spin–orbit coupling only where it's named, though it can decide which valleys the carriers fill. VASP's BRMIX warning comes at the first mixing, since the runs start from neutral atoms. Each layer's type of structure is assumed, and it may never have been made in that form. The FFT grids are set by hand, so that compared runs share them, and VASP warns wherever one is under its accurate size.", "definitions": "A stacking's letters are its planes' sites from the bottom, with capitals for the anions and a space between layers. The potential's step is the electrostatic potential in the vacuum above less that below, and so is positive where the dipole points up. With carriers, each side's sloping potential is carried on to the plane midway between the outermost atoms. Each list runs over the stated points.", "known_errors": ["Against measurements, r²SCAN+rVV10's mean absolute error, as a share of their mean, is 38% for the steps of MoS₂'s and WSe₂'s bilayers with up to 5×10¹² carriers/cm² (Deb et al., arXiv:2206.12215; 9 values, mostly too high; 82% in changes between like cases, with 8 of 13 the right way; mark missed). The marks are our own, and were set beforehand. In rev-vdW-DF2 with spin–orbit coupling the error is 52%, with 13 of those changes the right way. Those devices had one gate, where this calculation has two, and their authors warn that the probe underestimates the step under a gate.", "With the atoms held, the lattice's own response is missing."], "added_electrons_1e13_per_cm2": [-3, -1, -0.3, 0, 0.3, 1, 3], "stack": {"potential's_step_mV": {"r²SCAN+rVV10": [-43.4, -53.3, -51.2, -48.4, -48.4, -41.9, -20.8], "rev-vdW-DF2": [-51.5, -60.9, -58.1, -55.0, -55.6, -53.3, -37.1], "rev-vdW-DF2 with spin–orbit coupling": [-44.2, -60.4, -58.1, -55.1, -55.7, -53.5, -37.2], "LDA": [-72.1, -77.7, -73.7, -70.2, -70.8, -69.3, -54.7]}, "carriers'_share_on_each_layer_from_the_bottom": {"r²SCAN+rVV10": [[0.18, 0.33, 0.29, 0.2], [0.12, 0.4, 0.35, 0.12], [0.11, 0.43, 0.36, 0.1], null, [0.17, 0.3, 0.39, 0.14], [0.21, 0.28, 0.36, 0.16], [0.29, 0.21, 0.27, 0.23]], "rev-vdW-DF2": [[0.17, 0.34, 0.3, 0.19], [0.12, 0.41, 0.35, 0.12], [0.11, 0.44, 0.35, 0.1], null, [0.16, 0.3, 0.39, 0.14], [0.18, 0.29, 0.37, 0.15], [0.23, 0.26, 0.32, 0.19]], "rev-vdW-DF2 with spin–orbit coupling": [[0.17, 0.34, 0.28, 0.21], [0.12, 0.41, 0.35, 0.12], [0.11, 0.44, 0.35, 0.1], null, [0.16, 0.3, 0.39, 0.14], [0.18, 0.29, 0.37, 0.15], [0.23, 0.26, 0.32, 0.19]], "LDA": [[0.16, 0.36, 0.31, 0.17], [0.13, 0.42, 0.35, 0.11], [0.12, 0.44, 0.35, 0.09], null, [0.16, 0.3, 0.39, 0.14], [0.18, 0.29, 0.38, 0.15], [0.22, 0.27, 0.34, 0.17]]}, "Fermi_level_over_the_carriers'_band_edge_meV": {"r²SCAN+rVV10": [-61.0, -11.0, 29.0, null, -71.0, -39.0, -10.0], "rev-vdW-DF2": [-56.0, -9.0, 30.0, null, -69.0, -36.0, -2.0], "rev-vdW-DF2 with spin–orbit coupling": [-55.0, -9.0, 30.0, null, -62.0, -28.0, 7.0], "LDA": [-62.0, -12.0, 28.0, null, -67.0, -34.0, 2.0]}}, "r²SCAN+rVV10_structure_of_the_stack": {"cell_A": [[2.8598, -1.6511, 0.0], [2.8598, 1.6511, 0.0], [0.0, 0.0, 37.0]], "fractional_positions": {"Se": "0.0000 0.0000 0.1887; 0.0000 0.0000 0.2785; 0.3333 0.3333 0.3663; 0.3333 0.3333 0.4561; 0.0000 0.0000 0.5438; 0.0000 0.0000 0.6336; 0.3333 0.3333 0.7216; 0.3333 0.3333 0.8114", "Mo": "0.3333 0.3333 0.2336; 0.6667 0.6667 0.4112; 0.3333 0.3333 0.5887; 0.6667 0.6667 0.7665"}}, "run_times": ["r²SCAN+rVV10 relaxation in VASP, 2 runs (3 atoms): 43 to 107 s each on 8 vCPUs (AMD EPYC).", "r²SCAN+rVV10 relaxation in VASP (12 atoms): 562 s on 16 vCPUs (AMD EPYC).", "r²SCAN+rVV10 single point with carriers in VASP, 7 runs (12 atoms): 227 to 494 s each on 32 vCPUs (AMD EPYC, Intel Xeon).", "rev-vdW-DF2 relaxation in VASP, 2 runs (3 to 12 atoms): 89 to 559 s each on 8 vCPUs (AMD EPYC).", "rev-vdW-DF2 single point with carriers in VASP, 7 runs (12 atoms): 139 to 179 s each on 32 vCPUs (AMD EPYC, Intel Xeon).", "rev-vdW-DF2 single point with carriers and spin–orbit coupling in VASP, 7 runs (12 atoms): 2,124 to 2,799 s each on 32 vCPUs (AMD EPYC).", "LDA relaxation in VASP, 2 runs (3 to 12 atoms): 33 to 621 s each on 8 vCPUs (AMD EPYC).", "LDA single point with carriers in VASP, 7 runs (12 atoms): 126 to 159 s each on 32 vCPUs (AMD EPYC)."]}